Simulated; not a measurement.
{"formula": "Ba2GaGe", "space_group": "Amm2", "property": "magnetic ground state among collinear orders", "method": {"name": "r²SCAN", "program": "dft", "known_error": "On metals with no moment on V to Ni or in an f shell in our tests, it told rightly whether a magnet has a net moment or is an antiferromagnet in 4 of 7, gave moments to 7 of 18 that have no magnetic order, and made weak magnets' moments several times too large. Its competing phases and elements may have used any of our builds. Put on one zero, their energies agreed within 0.13 meV per atom in nine of ten, but about one magnetic run in fifty ended in another state."}, "notes": ["The moments are spins alone, and a site's is that within a sphere whose radius is about 0.4 of its atom's shortest bond.", "A label such as Ba1 counts that element's sites, in the structure's order."], "caution": "Some of these results are doubtful; see the notes after them.", "values": {"magnetic_order": "ferromagnetic", "kind_of_order_is_decided_in_this_method": false, "net_moment_μB_per_formula_unit": 0.62, "magnetisation_T": 0.053, "site_moments_μB": {"Ba1": 0.04, "Ba2": 0.08, "Ga": 0.1}, "spin_polarisation_at_fermi_level_percent": -20, "list_of_orders": [{"order": "parallel spins", "energy_meV_per_magnetic_atom": 0}, {"order": "no moments", "energy_meV_per_magnetic_atom": 13.4}]}, "structure": {"cell": {"a": 4.371, "b": 5.004, "c": 12.547}, "sites": [["Ba", "2a", 0, 0, 0], ["Ba", "2b", 0.5, 0, 0.277], ["Ga", "2a", 0, 0, 0.6984], ["Ge", "2b", 0.5, 0, 0.5768]], "relaxed_in": "r²SCAN", "starting_structure": "a calculated one from the Open Quantum Materials Database"}, "ground_state": {"method": "r²SCAN", "program": "dft", "energy_above_hull_meV_per_atom": 33}, "notes_on_the_results": {"notes": ["By their coarse meshes of k-points, the list's energies can be several meV off.", "The polarisation is averaged over about 0.1 eV, and is negative since it favours the minority spin.", "The magnetic order is undecided, since no order with opposed spins was tried. The values are for parallel spins. DFT often gives a metal weak moments that the real one lacks, so this one's may not be real.", "This is the lowest state found from two collinear starts. The list's distances and energies, per magnetic atom, are from rougher runs with fewer k-points, on the structure relaxed from parallel spins. With the two compared states relaxed and with the full k-points, the best other state lies 11.9 meV per magnetic atom higher. Most of the moment lies outside the spheres of the atoms that count as magnetic, so these energies aren't couplings between those atoms' spins. The atoms that count as magnetic here are half of the Ba and all of the Ga."]}}